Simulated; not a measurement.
{"formula": "C2H5NaO6P2Zn", "space_group": "P2_1/c", "property": "point defect", "of": {"defect": "O vacancy", "site": ["O", "4e", 0.3802, 0.5425, 0.0753]}, "method": {"name": "HSE06 supercell at one k-point, with the atoms held where r²SCAN+rVV10 left them after a search in PBEsol, and corrected for its size", "program": "VASP 6.6.1, with our DFT code for the band gap and the permittivities, and pydefect 0.10.1 for the correction", "known_error": "Seven anion vacancies' levels were 0.5 eV from measured ones on average."}, "notes": ["Only the nearest neighbours are listed, so longer bonds may be left out.", "The remaining notes are on the crystal's structure and ground state.", "The gap in r²SCAN+rVV10 is typically 20 to 30% too narrow, by our tests."], "caution": "Some of these results are doubtful; see the notes after them.", "structure": {"cell": {"a": 5.235, "b": 16.1, "c": 9.866, "beta": 120.79}, "sites": [["Na", "4e", 0.2431, 0.1501, 0.3197], ["Zn", "4e", 0.4801, 0.6882, 0.3931], ["H", "4e", 0.0944, 0.5623, 0.5933], ["H", "4e", 0.2216, 0.6097, 0.7775], ["H", "4e", 0.2348, 0.5122, 0.9753], ["H", "4e", 0.2665, 0.1233, 0.675], ["H", "4e", 0.3825, 0.093, 0.869], ["C", "4e", 0.2525, 0.6078, 0.6759], ["C", "4e", 0.4265, 0.0842, 0.7727], ["P", "4e", 0.1563, 0.7082, 0.5811], ["P", "4e", 0.3345, 0.5231, 0.2192], ["O", "4e", 0.0152, 0.5382, 0.1723], ["O", "4e", 0.1478, 0.2355, 0.9459], ["O", "4e", 0.1476, 0.7005, 0.4231], ["O", "4e", 0.3802, 0.5425, 0.0753], ["O", "4e", 0.3987, 0.7309, 0.19], ["O", "4e", 0.4336, 0.0756, 0.1447]], "relaxed_in": "r²SCAN+rVV10", "starting_structure": "a measured one from the Crystallography Open Database"}, "values": {"host_band_gap_eV": 6.58, "stable_charges": null, "transition_levels": [{"charges": "+2/0", "above_valence_band_eV": null, "below_conduction_band_eV": null}]}, "ground_state": {"method": "r²SCAN+rVV10", "program": "our DFT code", "energy_above_hull_meV_per_atom": 30, "magnetic_order": "none"}, "notes_on_the_results": {"notes": ["Charges from +2 to −2 were calculated, in a supercell of 136 atoms whose images lie 9.9 Å apart. There, at one mean-value k-point, away from Γ, VASP relaxed ten defect structures with PBEsol, and then, with r²SCAN+rVV10, the best at each charge that the defect held. A relaxation stops, often at its first step in the second functional, once it is predicted to gain under 4 meV more in the first or 8 meV in the second, and that gain is counted. One that runs out of steps may have up to 50 meV left. The size correction (after Kumagai and Oba) uses a static permittivity of 4.7 to 5.1 by axis. Of three sites it is on the one that is lowest at a charge of 0, by 0.27 and 0.51 eV in PBEsol. Its other charges were started only there, and on another site its levels may differ. Of the six sites that O has, only three were calculated.", "VASP then ran HSE06 on three of the defect's structures and on the perfect cell, with the atoms held. Those are the states that were stable in r²SCAN or might become so, and the hybrid hasn't tested any other charge. The valence-band top is the perfect cell's highest level, moved by r²SCAN's step from its k-point to the true top, and the gap of 6.6 eV is HSE06's by our DFT code.", "The study in r²SCAN has these doubts. At a charge of +2, but for the move of the valence-band top to HSE06's, holes are bound hardly more deeply than in the perfect crystal, if at all, and may lie on the host. So that charge isn't counted. Whether a charge more positive than 0 is stable isn't known, since that turns on an energy that this method can't give. The hybrid ran only on its structures, so a level beside a charge of +2 isn't settled here either.", "As the Fermi level rises through the gap, the defect's charge seems to go from +2 to 0. (+2/0) isn't settled, and came out 1.56 eV above the valence-band top and 5.01 eV below the conduction-band bottom. It takes more than one electron at once, but there the charge +1 lies 0.09 eV higher, so near that a negative U isn't shown. No negative state was found to be stable in the gap.", "Counting from the valence-band top, the study from r²SCAN+rVV10's energies, in the same gap, has (+2/0) at 1.50 eV. Not all of that study's levels are settled.", "At a charge of 0, one H atom nearby moves 1.0 Å, into the empty site, and then has 1 P at 1.41 Å. At a charge of +2, one H atom nearby moves 1.1 Å away from the site, and then has 1 O at 0.99 Å.", "HSE06 often makes so wide a gap too narrow, by a few tenths of an eV or, in the widest, by over 2 eV, so levels may lie further from one edge or both than is given, and one just inside the true gap may be missed."]}, "run_times": {"this_property": ["Our DFT code, r²SCAN single point, 2 runs (68 atoms): 12 s (12 k-points) and 19 s (56 k-points) on 16 vCPUs (AMD EPYC).", "Our DFT code, r²SCAN single point with band energies, 4 runs (68 atoms): from 13 s (12 k-points, bands at 10 k-points) to 31 s (30 k-points, bands at 4 k-points) on 16 vCPUs, summing to 86 s.", "Our DFT code, HSE06 single point (68 atoms, 8 k-points): 3.2 min on 32 vCPUs (Intel Xeon).", "Our DFT code, r²SCAN DFPT Γ-point phonons, permittivity and Born charges with their ground state (68 atoms, 12 k-points, further k-points of its own for the field's response): 5.5 min on 16 vCPUs (Intel Xeon).", "pydefect, finite-size charge corrections, 11 runs: 2 to 3 s each on 4 vCPUs, summing to 25 s.", "Its runs, timed or not, include those on the perfect crystal, and the semilocal search for the defect's structures."]}}